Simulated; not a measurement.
{"material": "amorphous Ta₆₈Nb₁₈Al₁₄ oxide", "nominal_atomic_percent": {"Al": 4.17, "Nb": 5.36, "O": 70.24, "Ta": 20.24}, "how_its_cells_were_made": "The learned potential PET-MAD-S 1.6 cooled 6 melts of about 101 atoms (starting temperature 4000 to 4400 K) at 89 to 97 K/ps, with its pressure corrected to DFT's, to 45% of their starting temperature, and then to 300 K in a few ps. VASP, in r²SCAN+rVV10 without spin, then relaxed each glass's atoms and volume at 0 K. Springs kept the hot anions from pairing. So fast a quench leaves more disorder than a real glass has, and the composition may really crystallise or unmix.", "cell": "Number 4 of 6. One cell's values scatter about the glass's.", "atoms_in_the_cell": {"Al": 4, "Nb": 6, "O": 71, "Ta": 20}, "structure": {"method": "A learned potential's quench, last relaxed in r²SCAN+rVV10 by our DFT code.", "cubic_cell_side_angstrom": 10.955, "positions_angstrom": {"Al": [[5.75, 2.62, 5.19], [8.88, 2.1, 5.84], [10.04, 6.83, 7.92], [5.61, 8.66, 6.63]], "Nb": [[9.42, 4.34, 3.13], [7.36, 4.77, 9.95], [7.19, 5.49, 6.03], [1.24, 9.28, 7.62], [6.0, 7.98, 3.55], [1.07, 8.45, 2.77]], "O": [[5.17, 9.04, 4.85], [2.07, 8.46, 9.12], [8.66, 8.25, 0.22], [6.48, 3.95, 0.29], [7.86, 8.23, 3.75], [9.85, 10.91, 0.44], [7.03, 9.69, 6.69], [7.83, 10.35, 2.23], [8.73, 0.4, 5.33], [5.47, 8.81, 2.06], [8.14, 10.15, 9.26], [6.61, 1.92, 3.72], [0.33, 4.34, 2.86], [7.38, 3.04, 6.23], [4.13, 10.27, 9.74], [4.28, 10.03, 6.84], [3.85, 5.22, 7.39], [2.23, 0.28, 8.14], [3.07, 5.55, 4.92], [8.07, 3.17, 9.13], [3.54, 5.6, 10.27], [8.47, 3.43, 1.86], [9.21, 6.51, 6.21], [9.98, 5.09, 8.26], [5.53, 3.75, 8.82], [3.75, 10.72, 1.6], [0.81, 7.77, 1.04], [1.94, 1.93, 2.29], [6.34, 9.43, 10.82], [9.44, 9.08, 5.48], [8.66, 7.99, 8.2], [1.52, 10.0, 5.81], [3.31, 7.97, 0.35], [8.34, 1.11, 7.53], [9.65, 6.42, 2.41], [10.38, 2.59, 6.56], [3.75, 2.04, 9.13], [1.48, 0.49, 10.86], [6.3, 7.1, 5.83], [2.32, 3.25, 10.62], [9.25, 3.06, 4.38], [5.65, 4.46, 5.27], [10.16, 8.93, 3.09], [0.07, 2.38, 9.1], [4.84, 2.07, 1.52], [8.3, 5.57, 4.26], [3.04, 7.91, 6.37], [3.59, 0.2, 4.26], [6.72, 6.59, 10.16], [1.25, 10.24, 2.36], [5.05, 6.45, 3.33], [5.88, 4.24, 2.69], [10.82, 7.14, 9.73], [10.57, 10.02, 7.96], [3.03, 4.44, 2.26], [7.27, 1.3, 0.52], [2.79, 8.45, 3.61], [8.95, 5.39, 10.85], [6.08, 0.82, 8.92], [5.23, 1.77, 6.73], [0.56, 7.55, 7.12], [1.8, 5.8, 8.6], [10.95, 2.58, 0.97], [10.11, 0.62, 3.05], [7.26, 5.37, 7.81], [0.89, 4.95, 6.25], [2.1, 3.3, 8.0], [4.15, 2.74, 4.15], [0.95, 5.45, 0.38], [0.46, 7.22, 4.27], [5.69, 8.21, 8.32]], "Ta": [[4.25, 4.73, 3.69], [2.34, 6.12, 6.61], [6.79, 2.32, 8.05], [6.63, 2.71, 1.97], [7.18, 8.23, 9.4], [3.2, 9.54, 5.12], [4.42, 9.44, 0.45], [0.19, 3.8, 7.66], [3.63, 1.36, 2.74], [1.74, 1.7, 9.44], [8.97, 10.28, 3.74], [9.89, 6.9, 0.49], [3.61, 4.2, 8.99], [1.96, 6.85, 10.23], [4.33, 0.45, 8.21], [9.53, 7.31, 4.49], [1.43, 3.89, 1.33], [0.28, 0.78, 1.42], [8.69, 10.2, 7.2], [7.98, 10.61, 0.28]]}}, "density": {"method": "The volume that VASP's r²SCAN+rVV10 gave after the learned potential's quench.", "known_error": "It was 4% from the measured density (root mean square) in 45 oxide glasses and dense films.", "g_per_cm3": 6.84}, "thermal_conductivity": {"method": "Calculated by the harmonic theory of Allen and Feldman, in r²SCAN+rVV10 without spin, by our plane-wave PAW DFT code. That relaxed the cell's atoms again at its volume, to 0.003 eV/Å, and found its force constants by perturbation theory, at 500 eV and Γ. They were interpolated to 4×4×4 wavevectors, with the long-ranged forces of the Born charges. A mode's diffusivity sums its couplings to the others by the heat flux, and we gave that sum's delta function a Gaussian's standard deviation of 1.2 meV, which is four spacings of the lower half of the modes. The modes have Bose–Einstein statistics, and the structure is frozen at every temperature. Anharmonicity, the long free paths of sound waves, any electrons' heat and a film's interfaces are left out.", "known_error": "It usually reads low, and it failed its check on films. For about 55 bulk oxide glasses at room temperature, it gave a median 0.8 of the measured value, and 0.65 to 1.1 for eight in ten. About a quarter of those were measured as diffusivities, which we multiplied by our own heat capacities. For 19 oxide and nitride films the median was 0.8 too, but that range was 0.5 to 1.6, and it predicted the changes between one laboratory's films no better than assuming none. In–Zn and In–Ga–Zn oxides read 0.45 to 0.75, and no oxide of Hf or Zr could be checked. Other temperatures are nearly unchecked, and the cold values can be much lower still, as Si₃N₄'s was at 100 K.", "at_300_k_w_per_m_k": 0.745, "along_x_y_and_z_at_300_k_w_per_m_k": [0.673, 0.774, 0.788], "by_temperature_w_per_m_k": {"100 K": 0.377, "150 K": 0.516, "200 K": 0.617, "250 K": 0.691, "300 K": 0.745, "400 K": 0.816, "500 K": 0.858, "600 K": 0.883}}, "dielectric_response": {"method": "Perturbation theory in r²SCAN+rVV10 by our DFT code, on a shifted 2×2×2 mesh, with the ions' part from the harmonic modes at Γ. One soft mode can dominate that part in a cell.", "known_error": "These weren't themselves checked against measurements. In 356 oxide cells both constants were a median 2% above those of a method in VASP, whose static constant erred by about 25% against measured oxides. That one was 1.6 to 1.8 times too high for five of nine films with much La or Zr, and only 0.4 to 0.6 of the four highest measured constants, those of Nb₂O₅, SrTa₂O₆, LaLuO₃ and a bismuth borate.", "electronic_dielectric_constant": 4.42, "static_dielectric_constant": 24.0, "mean_born_charges_e": {"Al": 3.43, "Nb": 5.8, "O": -2.46, "Ta": 6.3}}, "run_times": ["r²SCAN+rVV10 relaxation, perturbation theory with a field and Allen–Feldman sums in our DFT code (101 atoms): 558 s on 16 vCPUs (AMD EPYC)."]}